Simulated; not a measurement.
{"formula": "BaHg", "space_group": "Pm-3m", "property": "plasma frequency and Fermi velocity", "method": {"name": "r²SCAN", "program": "The DFT code and BoltzTraP2 26.3.1", "known_error": "In our tests on 28 metals, its plasma frequencies missed the measured ones by 13% in the median and were mostly too high, most of all in the magnets Fe and FeSn, at 1.7 and 2.6 times the measured."}, "notes": ["BoltzTraP2 interpolated the bands from 110 irreducible k-points. The sums over the Fermi surface are at 300 K, without spin–orbit coupling. The plasma frequency is Drude's, unscreened. All electrons are taken to have one mean free path λ, which isn't calculated. Correlations that make electrons heavier are left out."], "structure": {"cell": {"a": 4.165}, "sites": [["Ba", "1a", 0, 0, 0], ["Hg", "1b", 0.5, 0.5, 0.5]], "relaxed_in": "r²SCAN", "starting_structure": "a calculated one from the Materials Project"}, "values": {"plasma_frequency_eV": 5.0, "rms_fermi_velocity_1e5_m_per_s": 7.09, "resistivity_times_mean_free_path_1e-16_ohm_m2": 14.4}, "ground_state": {"method": "r²SCAN", "program": "dft", "energy_above_hull_meV_per_atom": 0, "magnetic_order": "none"}, "run_times": {"this_property": ["r²SCAN single point with band energies, 3 runs (2 atoms, 686 k-points): from 6 s (bands at 56 k-points) to 10 s (bands at 320 k-points) on 4 vCPUs (AMD EPYC), summing to 23 s.", "BoltzTraP2, band interpolation and Boltzmann transport, 2 runs (2 atoms, 3 bands): 8 s (56 irreducible k-points) and 9 s (110 irreducible k-points) on 4 vCPUs (AMD EPYC).", "Together these used 2.7 vCPU-minutes."]}}